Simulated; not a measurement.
{"material": "amorphous Si₀.₈Sr₀.₂O₁.₃₁N₀.₃₃ on GaN", "family": "amorphous insulators on GaN and silicon carbide", "design": {"channel": "GaN", "host": "Si", "guest": "Sr", "share": 0.2, "nitrogen": 0.2}, "what": "one periodic stack of amorphous Si₀.₈Sr₀.₂O₁.₃₁N₀.₃₃ and GaN(0001), with two interfaces", "formula": "Ga120Sr9H18N136O66Si36", "method": "Quenched from the melt with the learned potential PET-MAD, and partly relaxed in r²SCAN with the channel's inner planes held. The barriers use this stack's line-up, HSE06 edges for the channel, and dielectric-dependent PBE0 edges for the vibrating glass. The channel is two mirrored halves, whose backs are capped with hydrogen and face each other across a gap.", "check_against_measurements": {"summary": "Barriers for holes were compared with 18 photoemission values from three groups, mostly of simple oxides on GaN. A change of insulator within one group's values was 0.63 eV off, against 1.03 eV for predicting no change, but among the metal oxides alone it was hardly better than predicting no change. Barriers for electrons failed the same check (1.6 eV off, no better than no change), and oxynitrides, the interface's own dipole and the other properties are unchecked.", "properties": {"barrier for holes": {"bar": "missed, with an error in a change of 0.63 eV, where 0.5 was allowed and predicting no change gives 1.03", "least_change_taken_as_resolved": "0.65 eV"}}, "failed": {"barrier for electrons": "an error in a change of 1.63 eV, against a bar of 0.50 and 1.60 for predicting no change"}}, "known_limit": "Against 12 measured cases on GaN and SiC, ten of this method's conduction edges were within about 0.8 eV, as often high as low. MgO's was about 3 eV too low, and that of an oxide of Al and Ti 1.5 eV too high. So a change in the barrier for electrons between insulators was no better than predicting none.", "caveats": ["By our own rule, a cell is partly crystallised if its cations' strongest Bragg peak is over half a perfect crystal's. Glassy ones have 0.15 to 0.4 of it, and some lie between.", "The hybrid's gaps of these glasses can miss those of real films by about 2 eV either way. Silica's is 9.9 eV against a measured 8.9 (Afanas'ev and Stesmans, 2000), and MgO's barriers on GaN are 2.3 eV for holes and 0.1 for electrons, against a measured 1.2 and 2.8 (Supardan and colleagues, 2019)."], "against_photoemission": "This very pair wasn't compared. In the check's SiO₂ on GaN, the barrier for holes is within 0.1 eV of the median of 2 series of measurements (whose values span 1.2 eV). Nitrogen moves the valence edge, and this design may miss by another amount.", "quench_ps": 13.8, "partly_crystallised": false, "strongest_bragg_peak_of_the_cations": 0.173, "barriers_ev": {"electrons": 3.742, "holes": 0.076}, "r2scan_gap_at_one_k_point_ev": 0.531, "largest_force_left_ev_angstrom": 0.085, "structure_from_learned_potential": {"lattice_angstrom": [[9.567, 5.524, 0.0], [-9.567, 5.524, 0.0], [0.0, 0.0, 46.436]], "sites_fractional": [["Ga", 0.989, 0.4933, 0.6015], ["Ga", 0.1703, 0.8295, 0.606], ["Ga", 0.9923, 0.9978, 0.6037], ["Ga", 0.1592, 0.3265, 0.6031], ["Ga", 0.3261, 0.6604, 0.6001], ["Ga", 0.3242, 0.1573, 0.6044], ["Ga", 0.4917, 0.4927, 0.6056], ["Ga", 0.654, 0.8234, 0.604], ["Ga", 0.4999, 0.0012, 0.6029], ["Ga", 0.6632, 0.342, 0.6047], ["Ga", 0.8369, 0.6695, 0.6057], ["Ga", 0.8296, 0.1668, 0.6038], ["N", 0.1602, 0.6615, 0.5902], ["N", 0.3313, 0.9962, 0.5901], ["N", 0.1607, 0.1627, 0.5905], ["N", 0.3282, 0.4953, 0.5908], ["N", 0.4909, 0.8281, 0.5889], ["N", 0.4895, 0.3262, 0.5907], ["N", 0.6633, 0.6598, 0.592], ["N", 0.8217, 0.9941, 0.5908], ["N", 0.6659, 0.1748, 0.5906], ["N", 0.8294, 0.5035, 0.5897], ["N", 0.0049, 0.8354, 0.5911], ["N", 0.9958, 0.3288, 0.5889], ["Ga", 0.1655, 0.667, 0.5477], ["Ga", 0.3329, 0.9994, 0.5483], ["Ga", 0.1662, 0.1659, 0.5482], ["Ga", 0.3333, 0.4989, 0.5479], ["Ga", 0.4997, 0.8335, 0.5473], ["Ga", 0.4987, 0.3319, 0.5487], ["Ga", 0.6667, 0.6653, 0.5491], ["Ga", 0.8317, 0.9994, 0.5485], ["Ga", 0.667, 0.1687, 0.5485], ["Ga", 0.8321, 0.5006, 0.548], ["Ga", 0.0011, 0.8334, 0.5489], ["Ga", 0.9993, 0.3323, 0.5475], ["N", 0.0, 0.5, 0.5345], ["N", 0.1667, 0.8333, 0.5345], ["N", 0.0, 0.0, 0.5345], ["N", 0.1667, 0.3333, 0.5345], ["N", 0.3333, 0.6667, 0.5345], ["N", 0.3333, 0.1667, 0.5345], ["N", 0.5, 0.5, 0.5345], ["N", 0.6667, 0.8333, 0.5345], ["N", 0.5, 0.0, 0.5345], ["N", 0.6667, 0.3333, 0.5345], ["N", 0.8333, 0.6667, 0.5345], ["N", 0.8333, 0.1667, 0.5345], ["Ga", 0.0, 0.5, 0.4924], ["Ga", 0.1667, 0.8333, 0.4924], ["Ga", 0.0, 0.0, 0.4924], ["Ga", 0.1667, 0.3333, 0.4924], ["Ga", 0.3333, 0.6667, 0.4924], ["Ga", 0.3333, 0.1667, 0.4924], ["Ga", 0.5, 0.5, 0.4924], ["Ga", 0.6667, 0.8333, 0.4924], ["Ga", 0.5, 0.0, 0.4924], ["Ga", 0.6667, 0.3333, 0.4924], ["Ga", 0.8333, 0.6667, 0.4924], ["Ga", 0.8333, 0.1667, 0.4924], ["N", 0.1667, 0.6667, 0.4786], ["N", 0.3333, 1.0, 0.4786], ["N", 0.1667, 0.1667, 0.4786], ["N", 0.3333, 0.5, 0.4786], ["N", 0.5, 0.8333, 0.4786], ["N", 0.5, 0.3333, 0.4786], ["N", 0.6667, 0.6667, 0.4786], ["N", 0.8333, 1.0, 0.4786], ["N", 0.6667, 0.1667, 0.4786], ["N", 0.8333, 0.5, 0.4786], ["N", 0.0, 0.8333, 0.4786], ["N", 1.0, 0.3333, 0.4786], ["Ga", 0.1667, 0.6667, 0.4364], ["Ga", 0.3333, 1.0, 0.4364], ["Ga", 0.1667, 0.1667, 0.4364], ["Ga", 0.3333, 0.5, 0.4364], ["Ga", 0.5, 0.8333, 0.4364], ["Ga", 0.5, 0.3333, 0.4364], ["Ga", 0.6667, 0.6667, 0.4364], ["Ga", 0.8333, 1.0, 0.4364], ["Ga", 0.6667, 0.1667, 0.4364], ["Ga", 0.8333, 0.5, 0.4364], ["Ga", 0.0, 0.8333, 0.4364], ["Ga", 1.0, 0.3333, 0.4364], ["N", 0.0, 0.5, 0.4226], ["N", 0.1667, 0.8333, 0.4226], ["N", 0.0, 0.0, 0.4226], ["N", 0.1667, 0.3333, 0.4226], ["N", 0.3333, 0.6667, 0.4226], ["N", 0.3333, 0.1667, 0.4226], ["N", 0.5, 0.5, 0.4226], ["N", 0.6667, 0.8333, 0.4226], ["N", 0.5, 0.0, 0.4226], ["N", 0.6667, 0.3333, 0.4226], ["N", 0.8333, 0.6667, 0.4226], ["N", 0.8333, 0.1667, 0.4226], ["Ga", 0.0, 0.5, 0.3805], ["Ga", 0.1667, 0.8333, 0.3805], ["Ga", 0.0, 0.0, 0.3805], ["Ga", 0.1667, 0.3333, 0.3805], ["Ga", 0.3333, 0.6667, 0.3805], ["Ga", 0.3333, 0.1667, 0.3805], ["Ga", 0.5, 0.5, 0.3805], ["Ga", 0.6667, 0.8333, 0.3805], ["Ga", 0.5, 0.0, 0.3805], ["Ga", 0.6667, 0.3333, 0.3805], ["Ga", 0.8333, 0.6667, 0.3805], ["Ga", 0.8333, 0.1667, 0.3805], ["N", 0.1667, 0.6667, 0.3667], ["N", 0.3333, 1.0, 0.3667], ["N", 0.1667, 0.1667, 0.3667], ["N", 0.3333, 0.5, 0.3667], ["N", 0.5, 0.8333, 0.3667], ["N", 0.5, 0.3333, 0.3667], ["N", 0.6667, 0.6667, 0.3667], ["N", 0.8333, 1.0, 0.3667], ["N", 0.6667, 0.1667, 0.3667], ["N", 0.8333, 0.5, 0.3667], ["N", 0.0, 0.8333, 0.3667], ["N", 1.0, 0.3333, 0.3667], ["H", 0.3333, 1.0, 0.3448], ["H", 0.1667, 0.1667, 0.3448], ["H", 0.3333, 0.5, 0.3448], ["H", 0.5, 0.8333, 0.3448], ["H", 0.6667, 0.6667, 0.3448], ["H", 0.6667, 0.1667, 0.3448], ["H", 0.8333, 0.5, 0.3448], ["H", 0.0, 0.8333, 0.3448], ["H", 1.0, 0.3333, 0.3448], ["Ga", 0.0046, 0.4932, 0.0011], ["Ga", 0.1647, 0.8238, 0.0013], ["Ga", 0.0022, 0.9936, 0.002], ["Ga", 0.1644, 0.3252, 0.0011], ["Ga", 0.3329, 0.6642, 0.9972], ["Ga", 0.3334, 0.164, 0.0032], ["Ga", 0.4977, 0.4994, 0.0013], ["Ga", 0.6603, 0.8294, 0.9984], ["Ga", 0.4995, 0.994, 0.0005], ["Ga", 0.6653, 0.3271, 0.0009], ["Ga", 0.8317, 0.6656, 0.0002], ["Ga", 0.833, 0.1647, 0.0011], ["N", 0.1672, 0.6622, 0.0142], ["N", 0.33, 0.9947, 0.0128], ["N", 0.1667, 0.1598, 0.0153], ["N", 0.3294, 0.4968, 0.0131], ["N", 0.4968, 0.8274, 0.0148], ["N", 0.5004, 0.331, 0.0145], ["N", 0.6656, 0.6655, 0.0133], ["N", 0.8337, 0.9945, 0.012], ["N", 0.6645, 0.1625, 0.0142], ["N", 0.834, 0.4966, 0.0116], ["N", 0.0012, 0.828, 0.0148], ["N", 0.0, 0.3277, 0.016], ["Ga", 0.1677, 0.6659, 0.0561], ["Ga", 0.3332, 0.9988, 0.0561], ["Ga", 0.1664, 0.1664, 0.057], ["Ga", 0.3325, 0.5006, 0.0555], ["Ga", 0.4993, 0.8318, 0.0559], ["Ga", 0.5005, 0.3337, 0.0566], ["Ga", 0.6666, 0.6673, 0.0558], ["Ga", 0.8326, 0.9989, 0.0555], ["Ga", 0.6664, 0.166, 0.0562], ["Ga", 0.8339, 0.4998, 0.0555], ["Ga", 0.0005, 0.8326, 0.0567], ["Ga", 0.0002, 0.3328, 0.0569], ["N", 0.0, 0.5, 0.0697], ["N", 0.1667, 0.8333, 0.0697], ["N", 0.0, 0.0, 0.0697], ["N", 0.1667, 0.3333, 0.0697], ["N", 0.3333, 0.6667, 0.0697], ["N", 0.3333, 0.1667, 0.0697], ["N", 0.5, 0.5, 0.0697], ["N", 0.6667, 0.8333, 0.0697], ["N", 0.5, 0.0, 0.0697], ["N", 0.6667, 0.3333, 0.0697], ["N", 0.8333, 0.6667, 0.0697], ["N", 0.8333, 0.1667, 0.0697], ["Ga", 0.0, 0.5, 0.1119], ["Ga", 0.1667, 0.8333, 0.1119], ["Ga", 0.0, 0.0, 0.1119], ["Ga", 0.1667, 0.3333, 0.1119], ["Ga", 0.3333, 0.6667, 0.1119], ["Ga", 0.3333, 0.1667, 0.1119], ["Ga", 0.5, 0.5, 0.1119], ["Ga", 0.6667, 0.8333, 0.1119], ["Ga", 0.5, 0.0, 0.1119], ["Ga", 0.6667, 0.3333, 0.1119], ["Ga", 0.8333, 0.6667, 0.1119], ["Ga", 0.8333, 0.1667, 0.1119], ["N", 0.1667, 0.6667, 0.1256], ["N", 0.3333, 1.0, 0.1256], ["N", 0.1667, 0.1667, 0.1256], ["N", 0.3333, 0.5, 0.1256], ["N", 0.5, 0.8333, 0.1256], ["N", 0.5, 0.3333, 0.1256], ["N", 0.6667, 0.6667, 0.1256], ["N", 0.8333, 1.0, 0.1256], ["N", 0.6667, 0.1667, 0.1256], ["N", 0.8333, 0.5, 0.1256], ["N", 0.0, 0.8333, 0.1256], ["N", 1.0, 0.3333, 0.1256], ["Ga", 0.1667, 0.6667, 0.1678], ["Ga", 0.3333, 1.0, 0.1678], ["Ga", 0.1667, 0.1667, 0.1678], ["Ga", 0.3333, 0.5, 0.1678], ["Ga", 0.5, 0.8333, 0.1678], ["Ga", 0.5, 0.3333, 0.1678], ["Ga", 0.6667, 0.6667, 0.1678], ["Ga", 0.8333, 1.0, 0.1678], ["Ga", 0.6667, 0.1667, 0.1678], ["Ga", 0.8333, 0.5, 0.1678], ["Ga", 0.0, 0.8333, 0.1678], ["Ga", 1.0, 0.3333, 0.1678], ["N", 0.0, 0.5, 0.1816], ["N", 0.1667, 0.8333, 0.1816], ["N", 0.0, 0.0, 0.1816], ["N", 0.1667, 0.3333, 0.1816], ["N", 0.3333, 0.6667, 0.1816], ["N", 0.3333, 0.1667, 0.1816], ["N", 0.5, 0.5, 0.1816], ["N", 0.6667, 0.8333, 0.1816], ["N", 0.5, 0.0, 0.1816], ["N", 0.6667, 0.3333, 0.1816], ["N", 0.8333, 0.6667, 0.1816], ["N", 0.8333, 0.1667, 0.1816], ["Ga", 0.0, 0.5, 0.2237], ["Ga", 0.1667, 0.8333, 0.2237], ["Ga", 0.0, 0.0, 0.2237], ["Ga", 0.1667, 0.3333, 0.2237], ["Ga", 0.3333, 0.6667, 0.2237], ["Ga", 0.3333, 0.1667, 0.2237], ["Ga", 0.5, 0.5, 0.2237], ["Ga", 0.6667, 0.8333, 0.2237], ["Ga", 0.5, 0.0, 0.2237], ["Ga", 0.6667, 0.3333, 0.2237], ["Ga", 0.8333, 0.6667, 0.2237], ["Ga", 0.8333, 0.1667, 0.2237], ["N", 0.1667, 0.6667, 0.2375], ["N", 0.3333, 1.0, 0.2375], ["N", 0.1667, 0.1667, 0.2375], ["N", 0.3333, 0.5, 0.2375], ["N", 0.5, 0.8333, 0.2375], ["N", 0.5, 0.3333, 0.2375], ["N", 0.6667, 0.6667, 0.2375], ["N", 0.8333, 1.0, 0.2375], ["N", 0.6667, 0.1667, 0.2375], ["N", 0.8333, 0.5, 0.2375], ["N", 0.0, 0.8333, 0.2375], ["N", 1.0, 0.3333, 0.2375], ["H", 0.3333, 1.0, 0.2595], ["H", 0.1667, 0.1667, 0.2595], ["H", 0.3333, 0.5, 0.2595], ["H", 0.5, 0.8333, 0.2595], ["H", 0.6667, 0.6667, 0.2595], ["H", 0.6667, 0.1667, 0.2595], ["H", 0.8333, 0.5, 0.2595], ["H", 0.0, 0.8333, 0.2595], ["H", 1.0, 0.3333, 0.2595], ["O", 0.8317, 0.1802, 0.644], ["O", 0.2898, 0.5383, 0.7166], ["N", 0.9139, 0.3791, 0.8653], ["O", 0.6389, 0.4716, 0.7567], ["N", 0.3379, 0.7014, 0.9571], ["Si", 0.9379, 0.8555, 0.6613], ["O", 0.0741, 0.4981, 0.744], ["O", 0.053, 0.3906, 0.6889], ["O", 0.087, 0.9173, 0.6803], ["O", 0.9314, 0.7013, 0.8513], ["O", 0.6112, 0.1525, 0.9155], ["Si", 0.5376, 0.818, 0.8154], ["N", 0.2223, 0.8336, 0.6468], ["O", 0.9557, 0.1902, 0.833], ["Si", 0.211, 0.7107, 0.8861], ["O", 0.1086, 0.2138, 0.7875], ["Si", 0.7225, 0.7006, 0.7055], ["Si", 0.4239, 0.3373, 0.836], ["Si", 0.5971, 0.0368, 0.8914], ["O", 0.0593, 0.9811, 0.96], ["Si", 0.6837, 0.1102, 0.6601], ["O", 0.6307, 0.5709, 0.6846], ["O", 0.5073, 0.4864, 0.8547], ["O", 0.1515, 0.1349, 0.9131], ["O", 0.961, 0.9366, 0.8691], ["O", 0.5566, 0.189, 0.7304], ["O", 0.8827, 0.7123, 0.6444], ["O", 0.3508, 0.0338, 0.6916], ["Si", 0.896, 0.7763, 0.8789], ["Sr", 0.8408, 0.4704, 0.8211], ["O", 0.1809, 0.8159, 0.8672], ["O", 0.4813, 0.308, 0.6866], ["Sr", 0.6445, 0.0996, 0.777], ["Si", 0.2231, 0.597, 0.8314], ["O", 0.2143, 0.0589, 0.7685], ["O", 0.2936, 0.8082, 0.9142], ["Si", 0.6564, 0.306, 0.9242], ["N", 0.7263, 0.6927, 0.8863], ["O", 0.5785, 0.7649, 0.6408], ["Si", 0.7224, 0.2395, 0.7183], ["O", 0.3285, 0.1993, 0.9597], ["O", 0.8556, 0.7169, 0.9621], ["O", 0.699, 0.208, 0.8316], ["Si", 0.1941, 0.6824, 0.9385], ["Sr", 0.8275, 0.9696, 0.9097], ["O", 0.6139, 0.3142, 0.9604], ["O", 0.2723, 0.6345, 0.8657], ["O", 0.4766, 0.03, 0.8697], ["O", 0.4899, 0.477, 0.9619], ["Sr", 0.9147, 0.0933, 0.699], ["Si", 0.6164, 0.6511, 0.8591], ["Si", 0.4999, 0.1771, 0.697], ["Si", 0.0942, 0.7684, 0.8358], ["Si", 0.1931, 0.1917, 0.7606], ["O", 0.3519, 0.326, 0.7551], ["Si", 0.5439, 0.8649, 0.6598], ["N", 0.9275, 0.6025, 0.7685], ["O", 0.9888, 0.3148, 0.9163], ["O", 0.8293, 0.6698, 0.7237], ["Si", 0.5212, 0.1014, 0.8363], ["O", 0.496, 0.3894, 0.8039], ["N", 0.1391, 0.9144, 0.8176], ["Si", 0.2644, 0.9746, 0.7919], ["O", 0.8513, 0.334, 0.7799], ["O", 0.4822, 0.2345, 0.8479], ["O", 0.8499, 0.2097, 0.963], ["Si", 0.2416, 0.9793, 0.6638], ["O", 0.1734, 0.4405, 0.8201], ["N", 0.5396, 0.9987, 0.6414], ["O", 0.6296, 0.8389, 0.9598], ["O", 0.538, 0.9598, 0.8244], ["Si", 0.9994, 0.8106, 0.9457], ["Si", 0.9147, 0.4544, 0.7564], ["Si", 0.481, 0.3413, 0.949], ["N", 0.1188, 0.2635, 0.9622], ["O", 0.3717, 0.6905, 0.8143], ["Si", 0.1402, 0.5196, 0.7122], ["O", 0.966, 0.4592, 0.6403], ["Sr", 0.2293, 0.0662, 0.8714], ["O", 0.4918, 0.5856, 0.77], ["O", 0.2813, 0.1103, 0.6433], ["O", 0.1179, 0.1651, 0.7296], ["Si", 0.7942, 0.6202, 0.7585], ["O", 0.6681, 0.4096, 0.642], ["N", 0.5941, 0.8525, 0.7802], ["O", 0.9841, 0.8037, 0.9115], ["O", 0.8147, 0.4181, 0.9178], ["O", 0.2761, 0.8684, 0.7695], ["N", 0.6581, 0.2103, 0.6835], ["Sr", 0.3239, 0.6786, 0.7635], ["O", 0.1289, 0.3212, 0.643], ["Si", 0.0052, 0.3181, 0.9506], ["O", 0.2272, 0.5849, 0.6494], ["Si", 0.4932, 0.4397, 0.7716], ["O", 0.5579, 0.8999, 0.9127], ["Si", 0.1261, 0.2766, 0.8214], ["O", 0.7757, 0.1409, 0.7304], ["N", 0.7816, 0.7458, 0.7762], ["Si", 0.9508, 0.4246, 0.8993], ["Sr", 0.8977, 0.9258, 0.8171], ["O", 0.1198, 0.771, 0.958], ["N", 0.1023, 0.635, 0.8222], ["O", 0.8292, 0.8395, 0.6871], ["O", 0.0581, 0.4804, 0.9631], ["Si", 0.5701, 0.4375, 0.6627], ["Si", 0.2477, 0.7225, 0.6675], ["O", 0.4488, 0.4451, 0.6445], ["Si", 0.637, 0.7435, 0.7644], ["N", 0.7498, 0.0811, 0.8761], ["Si", 0.1636, 0.1535, 0.9461], ["O", 0.4932, 0.9834, 0.9618], ["O", 0.4235, 0.0806, 0.8058], ["Sr", 0.093, 0.8285, 0.7351], ["O", 0.6376, 0.7449, 0.7277], ["N", 0.0875, 0.5883, 0.9092], ["O", 0.6768, 0.976, 0.6796], ["O", 0.826, 0.4014, 0.7255], ["N", 0.6299, 0.7699, 0.8366], ["O", 0.4058, 0.787, 0.6797], ["Si", 0.079, 0.428, 0.6539], ["O", 0.9615, 0.9885, 0.643], ["Si", 0.498, 0.8536, 0.9463], ["Si", 0.835, 0.2134, 0.8528], ["Sr", 0.2838, 0.3481, 0.6921], ["O", 0.5278, 0.3384, 0.9161], ["O", 0.1492, 0.6623, 0.6971], ["N", 0.2492, 0.2565, 0.8382]]}, "structure_after_r2scan": {"lattice_angstrom": [[9.567, 5.524, 0.0], [-9.567, 5.524, 0.0], [0.0, 0.0, 46.436]], "sites_fractional": [["Ga", 0.9933, 0.4972, 0.6022], ["Ga", 0.1745, 0.8347, 0.6059], ["Ga", 0.9959, 0.0015, 0.6033], ["Ga", 0.1632, 0.3303, 0.6031], ["Ga", 0.3274, 0.6624, 0.6022], ["Ga", 0.3278, 0.1619, 0.6041], ["Ga", 0.4954, 0.4976, 0.6057], ["Ga", 0.6581, 0.8279, 0.6042], ["Ga", 0.5042, 0.0055, 0.6031], ["Ga", 0.6665, 0.3469, 0.6048], ["Ga", 0.8405, 0.6733, 0.6063], ["Ga", 0.8334, 0.1711, 0.6037], ["N", 0.1636, 0.6656, 0.5903], ["N", 0.3355, 0.0008, 0.5899], ["N", 0.1639, 0.1664, 0.5901], ["N", 0.3316, 0.4994, 0.5907], ["N", 0.4928, 0.83, 0.5896], ["N", 0.4931, 0.3309, 0.5907], ["N", 0.6673, 0.6642, 0.5919], ["N", 0.8251, 0.9981, 0.5907], ["N", 0.6698, 0.1797, 0.5904], ["N", 0.8339, 0.5073, 0.59], ["N", 0.0079, 0.8386, 0.5909], ["N", 0.9994, 0.333, 0.5889], ["Ga", 0.1662, 0.6674, 0.5482], ["Ga", 0.3334, 0.9999, 0.5484], ["Ga", 0.1665, 0.1665, 0.5482], ["Ga", 0.3337, 0.4999, 0.5483], ["Ga", 0.4992, 0.8331, 0.548], ["Ga", 0.4991, 0.3326, 0.5488], ["Ga", 0.6673, 0.666, 0.5493], ["Ga", 0.8319, 0.9998, 0.5486], ["Ga", 0.6674, 0.1693, 0.5486], ["Ga", 0.833, 0.5012, 0.5483], ["Ga", 0.0015, 0.8337, 0.549], ["Ga", 0.9997, 0.3329, 0.5477], ["N", 0.0, 0.5, 0.5345], ["N", 0.1667, 0.8333, 0.5345], ["N", 0.0, 0.0, 0.5345], ["N", 0.1667, 0.3333, 0.5345], ["N", 0.3333, 0.6667, 0.5345], ["N", 0.3333, 0.1667, 0.5345], ["N", 0.5, 0.5, 0.5345], ["N", 0.6667, 0.8333, 0.5345], ["N", 0.5, 0.0, 0.5345], ["N", 0.6667, 0.3333, 0.5345], ["N", 0.8333, 0.6667, 0.5345], ["N", 0.8333, 0.1667, 0.5345], ["Ga", 0.0, 0.5, 0.4924], ["Ga", 0.1667, 0.8333, 0.4924], ["Ga", 0.0, 0.0, 0.4924], ["Ga", 0.1667, 0.3333, 0.4924], ["Ga", 0.3333, 0.6667, 0.4924], ["Ga", 0.3333, 0.1667, 0.4924], ["Ga", 0.5, 0.5, 0.4924], ["Ga", 0.6667, 0.8333, 0.4924], ["Ga", 0.5, 0.0, 0.4924], ["Ga", 0.6667, 0.3333, 0.4924], ["Ga", 0.8333, 0.6667, 0.4924], ["Ga", 0.8333, 0.1667, 0.4924], ["N", 0.1667, 0.6667, 0.4786], ["N", 0.3333, 1.0, 0.4786], ["N", 0.1667, 0.1667, 0.4786], ["N", 0.3333, 0.5, 0.4786], ["N", 0.5, 0.8333, 0.4786], ["N", 0.5, 0.3333, 0.4786], ["N", 0.6667, 0.6667, 0.4786], ["N", 0.8333, 1.0, 0.4786], ["N", 0.6667, 0.1667, 0.4786], ["N", 0.8333, 0.5, 0.4786], ["N", 0.0, 0.8333, 0.4786], ["N", 1.0, 0.3333, 0.4786], ["Ga", 0.1667, 0.6667, 0.4364], ["Ga", 0.3333, 1.0, 0.4364], ["Ga", 0.1667, 0.1667, 0.4364], ["Ga", 0.3333, 0.5, 0.4364], ["Ga", 0.5, 0.8333, 0.4364], ["Ga", 0.5, 0.3333, 0.4364], ["Ga", 0.6667, 0.6667, 0.4364], ["Ga", 0.8333, 1.0, 0.4364], ["Ga", 0.6667, 0.1667, 0.4364], ["Ga", 0.8333, 0.5, 0.4364], ["Ga", 0.0, 0.8333, 0.4364], ["Ga", 1.0, 0.3333, 0.4364], ["N", 0.0, 0.5, 0.4226], ["N", 0.1667, 0.8333, 0.4226], ["N", 0.0, 0.0, 0.4226], ["N", 0.1667, 0.3333, 0.4226], ["N", 0.3333, 0.6667, 0.4226], ["N", 0.3333, 0.1667, 0.4226], ["N", 0.5, 0.5, 0.4226], ["N", 0.6667, 0.8333, 0.4226], ["N", 0.5, 0.0, 0.4226], ["N", 0.6667, 0.3333, 0.4226], ["N", 0.8333, 0.6667, 0.4226], ["N", 0.8333, 0.1667, 0.4226], ["Ga", 0.0, 0.5, 0.3805], ["Ga", 0.1667, 0.8333, 0.3805], ["Ga", 0.0, 0.0, 0.3805], ["Ga", 0.1667, 0.3333, 0.3805], ["Ga", 0.3333, 0.6667, 0.3805], ["Ga", 0.3333, 0.1667, 0.3805], ["Ga", 0.5, 0.5, 0.3805], ["Ga", 0.6667, 0.8333, 0.3805], ["Ga", 0.5, 0.0, 0.3805], ["Ga", 0.6667, 0.3333, 0.3805], ["Ga", 0.8333, 0.6667, 0.3805], ["Ga", 0.8333, 0.1667, 0.3805], ["N", 0.1667, 0.6667, 0.3667], ["N", 0.3333, 1.0, 0.3667], ["N", 0.1667, 0.1667, 0.3667], ["N", 0.3333, 0.5, 0.3667], ["N", 0.5, 0.8333, 0.3667], ["N", 0.5, 0.3333, 0.3667], ["N", 0.6667, 0.6667, 0.3667], ["N", 0.8333, 1.0, 0.3667], ["N", 0.6667, 0.1667, 0.3667], ["N", 0.8333, 0.5, 0.3667], ["N", 0.0, 0.8333, 0.3667], ["N", 1.0, 0.3333, 0.3667], ["H", 0.3333, 1.0, 0.3448], ["H", 0.1667, 0.1667, 0.3448], ["H", 0.3333, 0.5, 0.3448], ["H", 0.5, 0.8333, 0.3448], ["H", 0.6667, 0.6667, 0.3448], ["H", 0.6667, 0.1667, 0.3448], ["H", 0.8333, 0.5, 0.3448], ["H", 0.0, 0.8333, 0.3448], ["H", 1.0, 0.3333, 0.3448], ["Ga", 0.0063, 0.4955, 0.0011], ["Ga", 0.1667, 0.827, 0.001], ["Ga", 0.0045, 0.9969, 0.0016], ["Ga", 0.1653, 0.3282, 0.0008], ["Ga", 0.3354, 0.6689, 0.9966], ["Ga", 0.3355, 0.1669, 0.0026], ["Ga", 0.499, 0.5022, 0.001], ["Ga", 0.6627, 0.8324, 0.9981], ["Ga", 0.5021, 0.9969, 0.0002], ["Ga", 0.6674, 0.3303, 0.0007], ["Ga", 0.8345, 0.6689, 0.9996], ["Ga", 0.8348, 0.1673, 0.0005], ["N", 0.1693, 0.6655, 0.0141], ["N", 0.3325, 0.9978, 0.0127], ["N", 0.1691, 0.1628, 0.0151], ["N", 0.3311, 0.5001, 0.0129], ["N", 0.4994, 0.8305, 0.0148], ["N", 0.5019, 0.3335, 0.0144], ["N", 0.6679, 0.6679, 0.0131], ["N", 0.8358, 0.9974, 0.0121], ["N", 0.6669, 0.1658, 0.0141], ["N", 0.8359, 0.4997, 0.0118], ["N", 0.0034, 0.8314, 0.0147], ["N", 0.0012, 0.3295, 0.0161], ["Ga", 0.1681, 0.6664, 0.0558], ["Ga", 0.3334, 0.9992, 0.0558], ["Ga", 0.1667, 0.1666, 0.0567], ["Ga", 0.3325, 0.5011, 0.0552], ["Ga", 0.4995, 0.8321, 0.0557], ["Ga", 0.5006, 0.3339, 0.0564], ["Ga", 0.6669, 0.6677, 0.0554], ["Ga", 0.8329, 0.9994, 0.0552], ["Ga", 0.6667, 0.1664, 0.056], ["Ga", 0.8342, 0.5003, 0.0553], ["Ga", 0.0006, 0.833, 0.0564], ["Ga", 0.0001, 0.3328, 0.0568], ["N", 0.0, 0.5, 0.0697], ["N", 0.1667, 0.8333, 0.0697], ["N", 0.0, 0.0, 0.0697], ["N", 0.1667, 0.3333, 0.0697], ["N", 0.3333, 0.6667, 0.0697], ["N", 0.3333, 0.1667, 0.0697], ["N", 0.5, 0.5, 0.0697], ["N", 0.6667, 0.8333, 0.0697], ["N", 0.5, 0.0, 0.0697], ["N", 0.6667, 0.3333, 0.0697], ["N", 0.8333, 0.6667, 0.0697], ["N", 0.8333, 0.1667, 0.0697], ["Ga", 0.0, 0.5, 0.1119], ["Ga", 0.1667, 0.8333, 0.1119], ["Ga", 0.0, 0.0, 0.1119], ["Ga", 0.1667, 0.3333, 0.1119], ["Ga", 0.3333, 0.6667, 0.1119], ["Ga", 0.3333, 0.1667, 0.1119], ["Ga", 0.5, 0.5, 0.1119], ["Ga", 0.6667, 0.8333, 0.1119], ["Ga", 0.5, 0.0, 0.1119], ["Ga", 0.6667, 0.3333, 0.1119], ["Ga", 0.8333, 0.6667, 0.1119], ["Ga", 0.8333, 0.1667, 0.1119], ["N", 0.1667, 0.6667, 0.1256], ["N", 0.3333, 1.0, 0.1256], ["N", 0.1667, 0.1667, 0.1256], ["N", 0.3333, 0.5, 0.1256], ["N", 0.5, 0.8333, 0.1256], ["N", 0.5, 0.3333, 0.1256], ["N", 0.6667, 0.6667, 0.1256], ["N", 0.8333, 1.0, 0.1256], ["N", 0.6667, 0.1667, 0.1256], ["N", 0.8333, 0.5, 0.1256], ["N", 0.0, 0.8333, 0.1256], ["N", 1.0, 0.3333, 0.1256], ["Ga", 0.1667, 0.6667, 0.1678], ["Ga", 0.3333, 1.0, 0.1678], ["Ga", 0.1667, 0.1667, 0.1678], ["Ga", 0.3333, 0.5, 0.1678], ["Ga", 0.5, 0.8333, 0.1678], ["Ga", 0.5, 0.3333, 0.1678], ["Ga", 0.6667, 0.6667, 0.1678], ["Ga", 0.8333, 1.0, 0.1678], ["Ga", 0.6667, 0.1667, 0.1678], ["Ga", 0.8333, 0.5, 0.1678], ["Ga", 0.0, 0.8333, 0.1678], ["Ga", 1.0, 0.3333, 0.1678], ["N", 0.0, 0.5, 0.1816], ["N", 0.1667, 0.8333, 0.1816], ["N", 0.0, 0.0, 0.1816], ["N", 0.1667, 0.3333, 0.1816], ["N", 0.3333, 0.6667, 0.1816], ["N", 0.3333, 0.1667, 0.1816], ["N", 0.5, 0.5, 0.1816], ["N", 0.6667, 0.8333, 0.1816], ["N", 0.5, 0.0, 0.1816], ["N", 0.6667, 0.3333, 0.1816], ["N", 0.8333, 0.6667, 0.1816], ["N", 0.8333, 0.1667, 0.1816], ["Ga", 0.0, 0.5, 0.2237], ["Ga", 0.1667, 0.8333, 0.2237], ["Ga", 0.0, 0.0, 0.2237], ["Ga", 0.1667, 0.3333, 0.2237], ["Ga", 0.3333, 0.6667, 0.2237], ["Ga", 0.3333, 0.1667, 0.2237], ["Ga", 0.5, 0.5, 0.2237], ["Ga", 0.6667, 0.8333, 0.2237], ["Ga", 0.5, 0.0, 0.2237], ["Ga", 0.6667, 0.3333, 0.2237], ["Ga", 0.8333, 0.6667, 0.2237], ["Ga", 0.8333, 0.1667, 0.2237], ["N", 0.1667, 0.6667, 0.2375], ["N", 0.3333, 1.0, 0.2375], ["N", 0.1667, 0.1667, 0.2375], ["N", 0.3333, 0.5, 0.2375], ["N", 0.5, 0.8333, 0.2375], ["N", 0.5, 0.3333, 0.2375], ["N", 0.6667, 0.6667, 0.2375], ["N", 0.8333, 1.0, 0.2375], ["N", 0.6667, 0.1667, 0.2375], ["N", 0.8333, 0.5, 0.2375], ["N", 0.0, 0.8333, 0.2375], ["N", 1.0, 0.3333, 0.2375], ["H", 0.3333, 1.0, 0.2595], ["H", 0.1667, 0.1667, 0.2595], ["H", 0.3333, 0.5, 0.2595], ["H", 0.5, 0.8333, 0.2595], ["H", 0.6667, 0.6667, 0.2595], ["H", 0.6667, 0.1667, 0.2595], ["H", 0.8333, 0.5, 0.2595], ["H", 0.0, 0.8333, 0.2595], ["H", 1.0, 0.3333, 0.2595], ["O", 0.8427, 0.1951, 0.6433], ["O", 0.311, 0.5716, 0.719], ["N", 0.9311, 0.4025, 0.8656], ["O", 0.6532, 0.4947, 0.7571], ["N", 0.346, 0.7136, 0.9569], ["Si", 0.9477, 0.8671, 0.6614], ["O", 0.0855, 0.5167, 0.7436], ["O", 0.0834, 0.4136, 0.6892], ["O", 0.0975, 0.9299, 0.6802], ["O", 0.9492, 0.7192, 0.8504], ["O", 0.6227, 0.1662, 0.9165], ["Si", 0.5595, 0.8434, 0.8161], ["N", 0.235, 0.8485, 0.6462], ["O", 0.9734, 0.2145, 0.8338], ["Si", 0.223, 0.7282, 0.8864], ["O", 0.1264, 0.236, 0.7885], ["Si", 0.7338, 0.7172, 0.7059], ["Si", 0.4395, 0.3588, 0.8367], ["Si", 0.6115, 0.0549, 0.8916], ["O", 0.0635, 0.9879, 0.9603], ["Si", 0.6962, 0.1248, 0.66], ["O", 0.639, 0.5837, 0.6856], ["O", 0.523, 0.5111, 0.8541], ["O", 0.1542, 0.1408, 0.9131], ["O", 0.979, 0.953, 0.8686], ["O", 0.5703, 0.2083, 0.7299], ["O", 0.8924, 0.7234, 0.6444], ["O", 0.3626, 0.0482, 0.6913], ["Si", 0.9123, 0.7919, 0.878], ["Sr", 0.8621, 0.4917, 0.8205], ["O", 0.1958, 0.8339, 0.8673], ["O", 0.4915, 0.3208, 0.6859], ["Sr", 0.654, 0.1186, 0.7765], ["Si", 0.2432, 0.6187, 0.8324], ["O", 0.2371, 0.0853, 0.7692], ["O", 0.3067, 0.8285, 0.9143], ["Si", 0.6668, 0.3202, 0.9242], ["N", 0.7439, 0.7095, 0.8861], ["O", 0.594, 0.779, 0.6416], ["Si", 0.7365, 0.2609, 0.7175], ["O", 0.3331, 0.2048, 0.9594], ["O", 0.8634, 0.721, 0.9617], ["O", 0.7168, 0.2324, 0.8321], ["Si", 0.2079, 0.7038, 0.938], ["Sr", 0.8478, 0.99, 0.907], ["O", 0.6204, 0.3253, 0.9605], ["O", 0.2842, 0.6494, 0.8671], ["O", 0.4917, 0.0509, 0.8701], ["O", 0.4909, 0.4818, 0.9617], ["Sr", 0.9302, 0.108, 0.7003], ["Si", 0.6354, 0.6744, 0.8589], ["Si", 0.5119, 0.1916, 0.6967], ["Si", 0.1133, 0.7895, 0.8353], ["Si", 0.2104, 0.2139, 0.7618], ["O", 0.3669, 0.3516, 0.7549], ["Si", 0.5596, 0.8798, 0.6603], ["N", 0.9425, 0.6236, 0.768], ["O", 0.9975, 0.3291, 0.9164], ["O", 0.8439, 0.6904, 0.7236], ["Si", 0.5401, 0.1244, 0.8369], ["O", 0.5055, 0.4057, 0.804], ["N", 0.1569, 0.937, 0.8178], ["Si", 0.2841, 0.9986, 0.7927], ["O", 0.8608, 0.3527, 0.7786], ["O", 0.4997, 0.2576, 0.8485], ["O", 0.8529, 0.2115, 0.9625], ["Si", 0.2519, 0.9928, 0.6636], ["O", 0.1945, 0.4641, 0.8196], ["N", 0.5535, 0.0104, 0.6411], ["O", 0.6359, 0.8448, 0.9597], ["O", 0.5582, 0.9845, 0.825], ["Si", 0.006, 0.8194, 0.9453], ["Si", 0.9258, 0.4745, 0.7554], ["Si", 0.4854, 0.3481, 0.9486], ["N", 0.1222, 0.269, 0.962], ["O", 0.3953, 0.7136, 0.8169], ["Si", 0.1594, 0.5444, 0.7127], ["O", 0.985, 0.4753, 0.6413], ["Sr", 0.2455, 0.0849, 0.8707], ["O", 0.5072, 0.6089, 0.7711], ["O", 0.2913, 0.1224, 0.6429], ["O", 0.1338, 0.1847, 0.7309], ["Si", 0.8096, 0.6433, 0.7587], ["O", 0.6773, 0.4257, 0.6413], ["N", 0.6086, 0.8752, 0.7804], ["O", 0.9981, 0.8176, 0.9113], ["O", 0.825, 0.434, 0.9184], ["O", 0.2955, 0.8936, 0.7697], ["N", 0.6697, 0.2263, 0.6828], ["Sr", 0.3269, 0.693, 0.7674], ["O", 0.1435, 0.3355, 0.6427], ["Si", 0.0082, 0.3239, 0.9505], ["O", 0.2475, 0.605, 0.6475], ["Si", 0.5084, 0.4632, 0.7724], ["O", 0.5712, 0.9151, 0.9125], ["Si", 0.1437, 0.2994, 0.8225], ["O", 0.7918, 0.1637, 0.7294], ["N", 0.7993, 0.7722, 0.7754], ["Si", 0.9628, 0.4421, 0.8997], ["Sr", 0.917, 0.9491, 0.8167], ["O", 0.1294, 0.7841, 0.9583], ["N", 0.1269, 0.6599, 0.8212], ["O", 0.8378, 0.8536, 0.6865], ["O", 0.0582, 0.4817, 0.964], ["Si", 0.5807, 0.4533, 0.6628], ["Si", 0.2635, 0.7401, 0.6669], ["O", 0.4605, 0.4628, 0.6447], ["Si", 0.6515, 0.7667, 0.7646], ["N", 0.7645, 0.103, 0.8763], ["Si", 0.167, 0.1595, 0.946], ["O", 0.5045, 0.9941, 0.9617], ["O", 0.4417, 0.1037, 0.8066], ["Sr", 0.109, 0.8534, 0.7365], ["O", 0.6498, 0.7637, 0.7276], ["N", 0.0995, 0.6063, 0.9099], ["O", 0.6921, 0.9934, 0.6797], ["O", 0.8398, 0.4235, 0.7241], ["N", 0.6554, 0.7986, 0.8371], ["O", 0.4197, 0.8025, 0.6797], ["Si", 0.1006, 0.4455, 0.6541], ["O", 0.9722, 0.9986, 0.6424], ["Si", 0.509, 0.865, 0.9457], ["Si", 0.8507, 0.2363, 0.8533], ["Sr", 0.3128, 0.379, 0.6988], ["O", 0.5352, 0.3487, 0.916], ["O", 0.162, 0.6788, 0.6958], ["N", 0.2648, 0.2776, 0.8395]]}, "definitions": "The barrier for holes is the channel's valence edge less the insulator's, and that for electrons is the insulator's conduction edge less the channel's. By our own rule, the glass's valence edge passes over one filled level for every 20 anions, which in oxides usually puts it 0.2 to 0.7 eV under the highest, and with nitrogen can put it further. Its conduction edge passes over up to as many empty levels that are spread over fewer than ten atoms.", "run_times": ["r²SCAN and HSE06 on the channel's crystal (4 atoms): 11 s on 16 vCPUs (Intel Xeon).", "melt, quench and vibrations of the glass with PET-MAD, 6 runs (116 atoms): 1,119 to 1,646 s each on 4 vCPUs (AMD EPYC, Intel Xeon).", "r²SCAN relaxation of the glass in the DFT code, 6 runs (116 atoms): 174 to 798 s each on 16 vCPUs (Intel Xeon).", "levels of the glass in the DFT code, once with HSE06 and twice with dielectric-dependent PBE0, 6 runs (116 atoms): 270 to 473 s each on 16 vCPUs (AMD EPYC, Intel Xeon).", "melt and quench of the insulator on the channel with PET-MAD, 10 runs (295 atoms): 557 to 1,597 s each on 16 vCPUs (AMD EPYC, Intel Xeon).", "r²SCAN relaxation of the stack in the DFT code, 10 runs (385 atoms): 408 to 1,336 s each on 16 vCPUs (Intel Xeon)."]}